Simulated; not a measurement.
{"formula": "Ti6RuZn5", "space_group": "Cmmm", "property": "Bader charges", "method": {"name": "r²SCAN, with Bader's analysis of the density", "program": "our DFT code", "known_error": "In our tests on over 100 crystals, our DFT code's and VASP's mean charges of an element differed by 0.01 e in the median, and by about 0.3 e at most, in perchlorates, where our DFT code's match a calculation with all the electrons."}, "notes": ["Sites are numbered by element in the order of the structure's list, and are given only where an element's atoms differ by 0.05 e or more.", "A Bader charge is not an oxidation state: in a salt it's usually smaller, and in an alloy it also counts how the atoms share the space.", "Our own script averages the atoms' charges, and gives any maximum of the density on a bond between two like atoms of a non-metal or metalloid to those atoms.", "Electrons between the atoms, as in an electride, count as an atom's unless the density has a maximum there."], "structure": {"cell": {"a": 4.402, "b": 13.168, "c": 6.238}, "sites": [["Ti", "4k", 0, 0, 0.2487], ["Ti", "8n", 0, 0.3363, 0.246], ["Ru", "2b", 0.5, 0, 0], ["Zn", "2c", 0.5, 0, 0.5], ["Zn", "4i", 0, 0.1659, 0], ["Zn", "4j", 0, 0.1704, 0.5]], "relaxed_in": "r²SCAN", "starting_structure": "a calculated one from the Alexandria database"}, "values": {"mean_charges_e": {"Ti": 1.19, "Ru": -2.02, "Zn": -1.02}, "charges_of_unlike_sites_e": {"Zn1": -1.01, "Zn2": -0.95, "Zn3": -1.11}, "mean_basin_volumes_Å3": {"Ti": 11.3, "Ru": 23.3, "Zn": 17.9}}, "ground_state": {"method": "r²SCAN", "program": "our DFT code", "energy_above_hull_meV_per_atom": 42, "magnetic_order": "none"}, "run_times": {"this_property": ["Our DFT code, r²SCAN single point with Bader charges (12 atoms, 480 k-points): 52 s on 4 vCPUs (AMD EPYC)."]}}